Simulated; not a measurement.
{"formula": "Sc2Cr2Co15", "space_group": "R-3m", "property": "relaxed structure and formation energy", "method": {"name": "r²SCAN", "program": "dft", "known_error": "On magnetic metals in our tests, it missed measured formation enthalpies by 0.08 eV per atom and volumes by 2% on average. Its competing phases and elements may have used any of our builds. Put on one zero, their energies agreed within 0.13 meV per atom in nine of ten, but about one magnetic run in fifty ended in another state."}, "notes": ["A learned potential took the relaxation's first steps, and DFT finished it. No distortion of lower symmetry was looked for, except any that an order of spins or orbitals brings, so the crystal may be unstable against one.", "The hull is built from a list of measured and predicted phases of these elements, in the same method. Most of those were relaxed by a learned potential and then loosely by DFT, which in a few left the potential's cell as it was.", "In our tests the cohesive energies of 22 transition metals missed by 0.4 eV per atom on average, and a compound carries its elements' errors in proportion.", "The states at the Fermi level are averaged over about 0.1 eV.", "A label such as Co1 counts that element's sites, in the structure's order.", "Our list of phases has no other structure of this formula, so none was compared.", "r²SCAN puts the magnetic metals Cr, Fe and Co too low in energy beside many of their compounds, so one that has been made can seem unstable, most of all where that element is among its competing phases. In our tests, the formation energies of CoSb, Co₂P, Zr₂Co, HfCo₂, FeGe, FeSi and Cr₃Si lay about 0.1 to 0.2 eV per atom above measured ones, but those of Pt's alloys with Cr or Fe (CrPt₃, FePt, FePt₃ and Fe₃Pt) lay about as far below.", "r²SCAN can give a metal moments that are too large, or that the real one lacks, and can choose the wrong order."], "caution": "Some of these results are doubtful; see the notes after them.", "values": {"formation_energy_eV_per_atom": -0.023, "energy_above_hull_meV_per_atom": 64, "cohesive_energy_eV_per_atom": 4.55, "band_gap_eV": 0.0, "states_at_fermi_level_per_eV_per_atom": 0.88, "unenhanced_sommerfeld_coefficient_mJ_per_K2_per_mol_of_atoms": 2.08, "density_g_per_cm3": 7.63, "volume_Å3_per_atom": 12.34, "magnetic_order": "ferrimagnetic", "kind_of_order_is_decided_in_this_method": true, "net_moment_μB_per_formula_unit": 24.11, "dimensions_of_bonding": 3, "is_polar": false, "nearest_neighbours_Å": {"Cr–Cr": 2.2, "Co–Co": 2.36, "Sc–Co": 2.86}, "neighbours": {"Sc": "18 Co at 2.86 to 3.21 Å and 1 Cr at 3.08 Å", "Cr": "1 Cr at 2.20 Å, 12 Co (3 at 2.54, 3 at 2.62 and 6 at 2.73 Å) and 1 Sc at 3.08 Å", "Co1": "8 Co at 2.38 Å, 2 Cr at 2.54 Å and 2 Sc at 3.21 Å [icosahedron]", "Co2": "8 Co at 2.38 to 2.51 Å, 2 Cr at 2.73 Å and 2 Sc at 2.86 Å", "Co3": "8 Co at 2.36 to 2.51 Å, 1 Cr at 2.62 Å and 3 Sc (1 at 2.90, 1 at 3.09 and 1 at 3.13 Å) [distorted icosahedron]"}, "shortest_distances_of_other_pairs_Å": {"Sc–Sc": 3.74}, "lowest_mixture_of_other_formulas": [{"formula": "Co", "share_of_atoms": 0.579}, {"formula": "ScCo2", "space_group": "Fd-3m", "share_of_atoms": 0.316, "formation_energy_eV_per_atom": -0.275, "structure_is_from": "the Materials Project"}, {"formula": "Cr", "share_of_atoms": 0.105}], "energy_above_that_mixture_meV_per_atom": 64}, "structure": {"cell": {"a": 8.191, "c": 12.109}, "sites": [["Sc", "6c", 0, 0, 0.3457], ["Cr", "6c", 0, 0, 0.091], ["Co", "9d", 0.5, 0, 0.5], ["Co", "18f", 0.3043, 0, 0], ["Co", "18h", 0.1648, 0.8352, 0.4875]], "relaxed_in": "r²SCAN", "before_relaxation": {"source": "a calculated one from the Alexandria database", "space_group": "R-3m", "cell": {"a": 8.164, "c": 12.073}, "sites": [["Sc", "6c", 0, 0, 0.3443], ["Cr", "6c", 0, 0, 0.086], ["Co", "9d", 0.5, 0, 0.5], ["Co", "18f", 0.302, 0, 0], ["Co", "18h", 0.1662, 0.8338, 0.4871]]}}, "notes_on_the_results": {"notes": ["The formation energy is relative to hcp Sc (ferromagnetic in r²SCAN, unlike the real metal; the moments lower that metal by about 40 meV per Sc atom), antiferromagnetic bcc Cr and ferromagnetic fcc Co (lower in r²SCAN than its usual form).", "In its magnetic order, a distortion shifts atoms by up to 0.03 Å, which is averaged out in the structure that is given."]}, "run_times": {"relaxation_and_ground_state": ["The learned potential PET-OMat, first guess at the structure, which DFT may not use (19 atoms): 6 s on 4 vCPUs (AMD EPYC).", "r²SCAN single point (19 atoms, 50 k-points, spin-polarised): 91 s on 4 vCPUs (Intel Xeon).", "r²SCAN single point, 4 runs (19 atoms, spin-polarised, light settings): from 55 s to 4.4 min (both of those: 175 k-points) on 16 vCPUs (Intel Xeon), summing to 9.8 min.", "r²SCAN relaxation, 6 runs (19 atoms, spin-polarised): from 48 s (175 k-points, 7 steps) to 1.7 min (175 k-points, 9 steps) on 16 vCPUs (Intel Xeon), summing to 7.4 min.", "r²SCAN single point, 7 runs (19 atoms): from 25 s (175 k-points, light settings) to 72 s (50 k-points, spin-polarised) on 4 vCPUs (Intel Xeon), summing to 5.8 min.", "r²SCAN single point, 92 runs (spin-polarised): from 12 s to 9.5 min (both of those: 19 atoms, 175 k-points, light settings) on 16 vCPUs (Intel Xeon), summing to 2.2 h.", "r²SCAN single point, with its SCF unconverged (19 atoms, 112 k-points, spin-polarised, light settings): 8.1 min on 4 vCPUs (Intel Xeon).", "r²SCAN single point with band energies (19 atoms, 400 k-points, bands at 110 k-points, spin-polarised): 96 s on 16 vCPUs (Intel Xeon).", "Together these used 42 vCPU-hours."]}}